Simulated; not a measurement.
{"material": "amorphous Ta₀.₇La₀.₃O₂.₂ on monolayer MoSe₂", "family": "amorphous insulators on monolayer channels", "design": {"channel": "MoSe2", "host": "Ta", "guest": "La", "share": 0.3, "nitrogen": 0}, "what": "one periodic stack of amorphous Ta₀.₇La₀.₃O₂.₂ and monolayer MoSe₂, with two interfaces", "formula": "La11Mo12Ta25H8O83Se24", "method": "A stack is periodic, with one perfect trigonal prismatic sheet of 12 formula units between the two faces of a film of the insulator. The film was melted and quenched alone by the learned potential PET-MAD, with every mass set to 25 u, and four hydrogens on each face, which extra anions balance (two H₂O in an oxide). Restraints kept it within 21 Å, the anions apart, and each hydrogen on an anion near its face. That potential, with D3's dispersion, laid the sheet on the film and set the stack's height. Then r²SCAN+rVV10 relaxed its atoms for up to about eight steps at Γ, and r²SCAN at one other k-point lined up the sheet and the film's middle by the potentials at their atoms. The insulator's edges are medians over 6 cells of the glass alone, which PET-MAD quenched and r²SCAN relaxed. They are from PBE0 with 1/ε∞ of exact exchange, in one snapshot of PET-MAD's zero-point and 300 K vibrations. The sheet is cut from the 2H crystal, as r²SCAN+rVV10 relaxes that. Its edges are the free sheet's in HSE06, each moved as spin–orbit coupling moves r²SCAN's. The code is our DFT code, but for the crystal, the spin–orbit shifts and the glass's ε∞, which are VASP's.", "check_against_measurements": {"summary": "This method failed its check, against 20 barriers for holes by photoemission on MoS₂ and WS₂ of one or more layers. A change of insulator was 1.31 eV off (root mean square), where 0.5 was allowed and predicting no change gives 1.28. The values were 1.0 eV off, and the worst, one each of TiO₂ and ZnO, 2.5 eV. Three changes of channel on silica were 0.95 eV off, against 0.57. Six conduction edges by internal photoemission were from 0.4 eV too low to 1.4 eV too high. These figures are from before hydrogen was tethered to the anions in the melt. The channel's gap, which the barrier for electrons subtracts, is unchecked, as are the density, the permittivity and the bonds.", "properties": {}}, "caveats": ["The barriers rest on the dipoles of the film's faces, which the potential and the assumed amount of hydrogen set, and the standard errors leave that out. The potential feels no long-range field, and nothing keeps a film unpolarised. So a stack's barriers are for the film's middle, between faces whose own can differ by 2 eV. An insulator that is grown on a sheet may meet it quite differently, and its screening of the sheet's gap isn't included.", "A stack has a gap if r²SCAN gives it over 0.3 eV at its one k-point. The others are averaged in, and the mean is unsound if they are the majority.", "By our own rule, a cell is partly crystallised if its cations' strongest Bragg peak is over half a perfect crystal's. Glassy ones have 0.15 to 0.4 of it, and some lie between.", "The hybrid's gaps of these glasses can miss those of real films by about 2 eV either way. Silica's is 9.9 eV against a measured 8.9 (Afanas'ev and Stesmans, 2000).", "The quick quench leaves defects in some films, such as molecules of water, or silicon with under four anions."], "this_stack": {"electron_barrier_ev": 1.562, "hole_barrier_ev": 2.361, "r2scan_gap_at_one_k_point_ev": 1.996}, "mean_of_all_stacks": {"electron_barrier_ev": 1.493, "hole_barrier_ev": 2.435, "percent_with_a_gap": 100.0}, "partly_crystallised": false, "strongest_bragg_peak_of_the_cations": 0.228, "closest_pair_across_without_hydrogen": {"atoms": "Se–O", "angstrom": 2.97}, "hydrogens_on_no_anion": 0, "oxygens_with_two_or_more_hydrogens": 1, "quench_ps": 15.0, "structure_from_learned_potential": {"lattice_angstrom": [[11.46, 0.0, 0.0], [-5.73, 9.924, 0.0], [0.0, 0.0, 24.704]], "sites_fractional": [["Mo", 0.17, 0.664, 0.063], ["Se", 0.8359, 0.3302, 0.9938], ["Se", 0.8339, 0.3294, 0.1268], ["Mo", 0.3368, 0.9967, 0.0627], ["Se", 0.0042, 0.6641, 0.9953], ["Se", 0.0014, 0.6623, 0.129], ["Mo", 0.169, 0.1641, 0.0627], ["Se", 0.8354, 0.8286, 0.9957], ["Se", 0.8373, 0.8317, 0.1297], ["Mo", 0.3362, 0.4957, 0.0647], ["Se", 0.0031, 0.1629, 0.9947], ["Se", 0.001, 0.1637, 0.1286], ["Mo", 0.5027, 0.8313, 0.0636], ["Se", 0.1737, 0.4981, 0.9971], ["Se", 0.1671, 0.4956, 0.1299], ["Mo", 0.5024, 0.3294, 0.063], ["Se", 0.1699, 0.9973, 0.9956], ["Se", 0.1692, 0.9975, 0.129], ["Mo", 0.6701, 0.6636, 0.0636], ["Se", 0.3368, 0.3311, 0.9969], ["Se", 0.3354, 0.3281, 0.1309], ["Mo", 0.8358, 0.9965, 0.0619], ["Se", 0.5014, 0.6629, 0.9984], ["Se", 0.5037, 0.6646, 0.131], ["Mo", 0.6683, 0.1623, 0.0611], ["Se", 0.3368, 0.8302, 0.9959], ["Se", 0.3354, 0.8305, 0.1304], ["Mo", 0.8359, 0.497, 0.0614], ["Se", 0.5015, 0.163, 0.9954], ["Se", 0.5038, 0.163, 0.1294], ["Mo", 0.0025, 0.8298, 0.0624], ["Se", 0.6677, 0.4972, 0.9957], ["Se", 0.6704, 0.4961, 0.1298], ["Mo", 0.0023, 0.3297, 0.0615], ["Se", 0.6681, 0.9946, 0.995], ["Se", 0.6708, 0.9989, 0.1293], ["O", 0.3392, 0.1556, 0.4194], ["La", 0.4818, 0.3461, 0.5955], ["O", 0.1103, 0.5749, 0.4119], ["O", 0.0739, 0.5907, 0.6441], ["O", 0.1177, 0.2124, 0.3665], ["O", 0.1779, 0.7267, 0.7417], ["O", 0.8823, 0.0035, 0.4024], ["O", 0.7996, 0.5742, 0.4604], ["O", 0.9446, 0.3442, 0.235], ["O", 0.0737, 0.468, 0.882], ["Ta", 0.7368, 0.8517, 0.4511], ["O", 0.8139, 0.087, 0.3189], ["La", 0.9498, 0.9611, 0.7673], ["O", 0.307, 0.8612, 0.4588], ["Ta", 0.9912, 0.3186, 0.5049], ["O", 0.1334, 0.9977, 0.7047], ["O", 0.0072, 0.4853, 0.5187], ["O", 0.059, 0.6349, 0.3138], ["O", 0.7251, 0.7498, 0.3822], ["La", 0.8608, 0.447, 0.5968], ["O", 0.3459, 0.7696, 0.3547], ["O", 0.7961, 0.1933, 0.7718], ["O", 0.9841, 0.0045, 0.6076], ["Ta", 0.8253, 0.7013, 0.5307], ["Ta", 0.8917, 0.2465, 0.7061], ["O", 0.6552, 0.6776, 0.485], ["O", 0.4627, 0.6185, 0.7609], ["O", 0.4696, 0.9131, 0.5704], ["La", 0.5886, 0.5608, 0.3236], ["O", 0.4362, 0.5221, 0.6154], ["Ta", 0.5048, 0.1795, 0.4306], ["O", 0.2999, 0.5796, 0.6774], ["O", 0.9577, 0.436, 0.7394], ["O", 0.0503, 0.6569, 0.8523], ["O", 0.5569, 0.0652, 0.4736], ["O", 0.6377, 0.2162, 0.849], ["O", 0.403, 0.6919, 0.4609], ["O", 0.0789, 0.9302, 0.8343], ["O", 0.571, 0.163, 0.5862], ["O", 0.3974, 0.6385, 0.8622], ["O", 0.1891, 0.4856, 0.7774], ["O", 0.7466, 0.4877, 0.7822], ["Ta", 0.2753, 0.1769, 0.7175], ["O", 0.0105, 0.1436, 0.4918], ["O", 0.8072, 0.2369, 0.5345], ["O", 0.6119, 0.7665, 0.2904], ["O", 0.8898, 0.8695, 0.2986], ["Ta", 0.943, 0.1953, 0.3716], ["O", 0.1613, 0.1747, 0.7744], ["Ta", 0.2228, 0.3604, 0.3087], ["O", 0.6082, 0.7928, 0.6666], ["O", 0.4818, 0.9837, 0.6919], ["La", 0.0438, 0.7984, 0.6548], ["O", 0.4858, 0.0454, 0.3768], ["O", 0.31, 0.3387, 0.6831], ["O", 0.7272, 0.7346, 0.7821], ["O", 0.6207, 0.8914, 0.3979], ["La", 0.5292, 0.0426, 0.7846], ["Ta", 0.4449, 0.8836, 0.4136], ["O", 0.6914, 0.5131, 0.5516], ["O", 0.2461, 0.5458, 0.5716], ["O", 0.6311, 0.355, 0.4038], ["La", 0.1057, 0.0201, 0.4288], ["O", 0.4375, 0.4542, 0.5056], ["O", 0.2477, 0.8741, 0.6101], ["Ta", 0.6414, 0.0593, 0.544], ["Ta", 0.1348, 0.5598, 0.7108], ["O", 0.6014, 0.5394, 0.6961], ["Ta", 0.6024, 0.4707, 0.4691], ["O", 0.8497, 0.8219, 0.6896], ["Ta", 0.4902, 0.6146, 0.6841], ["O", 0.0779, 0.3601, 0.6755], ["Ta", 0.2326, 0.4838, 0.8481], ["O", 0.8106, 0.5915, 0.3209], ["O", 0.3847, 0.3754, 0.2949], ["O", 0.048, 0.8282, 0.3754], ["O", 0.6956, 0.947, 0.5006], ["O", 0.2549, 0.2772, 0.5826], ["O", 0.6101, 0.8956, 0.8141], ["O", 0.3725, 0.1439, 0.6503], ["O", 0.2387, 0.3349, 0.8673], ["O", 0.3086, 0.9232, 0.8235], ["La", 0.2812, 0.1546, 0.8519], ["O", 0.5014, 0.494, 0.4102], ["Ta", 0.7777, 0.6195, 0.7336], ["O", 0.8402, 0.5794, 0.6689], ["Ta", 0.4242, 0.013, 0.6279], ["Ta", 0.0927, 0.1267, 0.5549], ["O", 0.0501, 0.2894, 0.5755], ["O", 0.0135, 0.3676, 0.3386], ["O", 0.1741, 0.046, 0.5209], ["La", 0.2292, 0.7231, 0.5362], ["O", 0.2324, 0.5198, 0.2809], ["Ta", 0.1906, 0.6, 0.3444], ["O", 0.733, 0.0181, 0.6009], ["Ta", 0.9746, 0.7573, 0.31], ["La", 0.848, 0.3892, 0.8254], ["O", 0.65, 0.691, 0.8843], ["Ta", 0.7506, 0.8914, 0.3307], ["Ta", 0.1257, 0.8023, 0.8076], ["O", 0.082, 0.8322, 0.2461], ["O", 0.4871, 0.3061, 0.8851], ["O", 0.1767, 0.403, 0.4735], ["O", 0.8755, 0.0691, 0.6947], ["Ta", 0.2268, 0.418, 0.62], ["Ta", 0.7941, 0.9156, 0.6392], ["O", 0.289, 0.4931, 0.3753], ["O", 0.8931, 0.2655, 0.4317], ["O", 0.9757, 0.7016, 0.5594], ["La", 0.8883, 0.4897, 0.3954], ["O", 0.3985, 0.1781, 0.7671], ["O", 0.7857, 0.2648, 0.6581], ["O", 0.1096, 0.2438, 0.2537], ["O", 0.9011, 0.8591, 0.4822], ["O", 0.5332, 0.291, 0.4979], ["O", 0.7747, 0.7802, 0.5851], ["O", 0.9682, 0.7504, 0.7563], ["Ta", 0.5746, 0.7235, 0.8198], ["Ta", 0.3544, 0.5135, 0.4514], ["H", 0.0379, 0.258, 0.2388], ["H", 0.0082, 0.4289, 0.2187], ["H", 0.9615, 0.3611, 0.2738], ["H", 0.085, 0.9021, 0.2234], ["H", 0.5309, 0.4027, 0.8873], ["H", 0.604, 0.6773, 0.9185], ["H", 0.5829, 0.2543, 0.8656], ["H", 0.0741, 0.559, 0.8771]]}, "structure_after_r2scan": {"lattice_angstrom": [[11.46, 0.0, 0.0], [-5.73, 9.924, 0.0], [0.0, 0.0, 24.704]], "sites_fractional": [["Mo", 0.1563, 0.6281, 0.0606], ["Se", 0.8229, 0.2951, 0.9919], ["Se", 0.8193, 0.2916, 0.1262], ["Mo", 0.323, 0.9609, 0.0599], ["Se", 0.9894, 0.6274, 0.9931], ["Se", 0.9884, 0.6269, 0.1278], ["Mo", 0.1554, 0.1286, 0.0604], ["Se", 0.8222, 0.7934, 0.9932], ["Se", 0.8237, 0.7954, 0.1282], ["Mo", 0.3229, 0.4592, 0.0621], ["Se", 0.9888, 0.1274, 0.9926], ["Se", 0.9877, 0.1274, 0.1275], ["Mo", 0.4885, 0.7946, 0.0609], ["Se", 0.1591, 0.4611, 0.9948], ["Se", 0.1549, 0.4601, 0.1278], ["Mo", 0.4886, 0.2936, 0.0605], ["Se", 0.1557, 0.9616, 0.9928], ["Se", 0.1563, 0.9619, 0.1265], ["Mo", 0.6568, 0.6281, 0.0614], ["Se", 0.3225, 0.2941, 0.9936], ["Se", 0.3222, 0.2921, 0.1288], ["Mo", 0.8222, 0.9604, 0.0601], ["Se", 0.4878, 0.6262, 0.9956], ["Se", 0.4898, 0.6284, 0.1289], ["Mo", 0.6548, 0.1269, 0.0587], ["Se", 0.3224, 0.7937, 0.9928], ["Se", 0.3221, 0.795, 0.1281], ["Mo", 0.8224, 0.4606, 0.0601], ["Se", 0.4877, 0.128, 0.992], ["Se", 0.4899, 0.1268, 0.1271], ["Mo", 0.9886, 0.7937, 0.0603], ["Se", 0.6556, 0.4616, 0.9935], ["Se", 0.656, 0.4601, 0.128], ["Mo", 0.9882, 0.2937, 0.06], ["Se", 0.6547, 0.9586, 0.9924], ["Se", 0.6561, 0.9623, 0.1272], ["O", 0.3433, 0.1659, 0.4198], ["La", 0.4849, 0.354, 0.5943], ["O", 0.113, 0.5785, 0.4129], ["O", 0.0785, 0.6022, 0.6459], ["O", 0.1189, 0.2199, 0.3647], ["O", 0.182, 0.7346, 0.7443], ["O", 0.8854, 0.013, 0.4025], ["O", 0.8054, 0.5834, 0.4605], ["O", 0.9565, 0.3821, 0.2327], ["O", 0.0733, 0.481, 0.8807], ["Ta", 0.7408, 0.8596, 0.4509], ["O", 0.8129, 0.0957, 0.3194], ["La", 0.9534, 0.9712, 0.7693], ["O", 0.3116, 0.8662, 0.4622], ["Ta", 0.9953, 0.3281, 0.5054], ["O", 0.1408, 0.0036, 0.7082], ["O", 0.0141, 0.4955, 0.5209], ["O", 0.0602, 0.643, 0.3165], ["O", 0.7228, 0.7574, 0.3819], ["La", 0.8654, 0.4571, 0.5981], ["O", 0.3477, 0.7807, 0.3566], ["O", 0.7987, 0.2022, 0.7738], ["O", 0.9954, 0.0167, 0.6103], ["Ta", 0.8311, 0.7112, 0.5316], ["Ta", 0.8958, 0.2578, 0.708], ["O", 0.6606, 0.6859, 0.4852], ["O", 0.4713, 0.6517, 0.7591], ["O", 0.4784, 0.9239, 0.5737], ["La", 0.5887, 0.5682, 0.3214], ["O", 0.4417, 0.5299, 0.6168], ["Ta", 0.508, 0.188, 0.4314], ["O", 0.3038, 0.5888, 0.6773], ["O", 0.9634, 0.4454, 0.7417], ["O", 0.0568, 0.6743, 0.8559], ["O", 0.5592, 0.0734, 0.4748], ["O", 0.6355, 0.2278, 0.8511], ["O", 0.4124, 0.7014, 0.4594], ["O", 0.0843, 0.9434, 0.8358], ["O", 0.5767, 0.173, 0.5873], ["O", 0.3978, 0.644, 0.8625], ["O", 0.1969, 0.4926, 0.7772], ["O", 0.7494, 0.4989, 0.7836], ["Ta", 0.2789, 0.1852, 0.7187], ["O", 0.0103, 0.1508, 0.4924], ["O", 0.8109, 0.2473, 0.5344], ["O", 0.6131, 0.7761, 0.2892], ["O", 0.8908, 0.8791, 0.3001], ["Ta", 0.9441, 0.203, 0.3717], ["O", 0.1657, 0.186, 0.7753], ["Ta", 0.222, 0.3693, 0.3083], ["O", 0.6156, 0.809, 0.663], ["O", 0.4898, 0.9972, 0.695], ["La", 0.0463, 0.8077, 0.656], ["O", 0.4872, 0.0523, 0.3783], ["O", 0.306, 0.3424, 0.682], ["O", 0.7329, 0.748, 0.7843], ["O", 0.6249, 0.902, 0.3975], ["La", 0.5362, 0.0491, 0.7888], ["Ta", 0.449, 0.8924, 0.4161], ["O", 0.6985, 0.523, 0.5522], ["O", 0.2525, 0.5537, 0.5723], ["O", 0.6352, 0.3637, 0.4044], ["La", 0.109, 0.031, 0.4289], ["O", 0.4447, 0.4654, 0.5053], ["O", 0.2548, 0.8856, 0.6133], ["Ta", 0.6467, 0.0682, 0.5449], ["Ta", 0.1405, 0.5695, 0.7127], ["O", 0.6034, 0.5562, 0.7003], ["Ta", 0.6085, 0.4803, 0.4682], ["O", 0.8529, 0.832, 0.6912], ["Ta", 0.4965, 0.6328, 0.683], ["O", 0.0803, 0.3698, 0.6759], ["Ta", 0.2314, 0.4906, 0.8493], ["O", 0.8116, 0.6006, 0.3218], ["O", 0.3837, 0.3831, 0.2948], ["O", 0.0497, 0.8385, 0.376], ["O", 0.6944, 0.9524, 0.5001], ["O", 0.26, 0.2882, 0.5804], ["O", 0.6201, 0.9077, 0.8237], ["O", 0.3792, 0.1557, 0.6512], ["O", 0.2324, 0.3399, 0.8697], ["O", 0.3137, 0.9355, 0.8243], ["La", 0.2882, 0.1697, 0.8527], ["O", 0.5061, 0.5022, 0.4098], ["Ta", 0.7807, 0.6318, 0.7354], ["O", 0.8407, 0.5886, 0.6703], ["Ta", 0.4319, 0.0243, 0.6306], ["Ta", 0.0964, 0.1362, 0.555], ["O", 0.0541, 0.2978, 0.5761], ["O", 0.0178, 0.3746, 0.3378], ["O", 0.1779, 0.0558, 0.5203], ["La", 0.2312, 0.7312, 0.541], ["O", 0.2356, 0.5324, 0.2817], ["Ta", 0.1948, 0.611, 0.3453], ["O", 0.7474, 0.0332, 0.5992], ["Ta", 0.9745, 0.767, 0.3107], ["La", 0.848, 0.3986, 0.8279], ["O", 0.6357, 0.6595, 0.8808], ["Ta", 0.7485, 0.9004, 0.3307], ["Ta", 0.1304, 0.815, 0.8092], ["O", 0.0788, 0.8331, 0.2461], ["O", 0.4926, 0.3298, 0.8829], ["O", 0.1808, 0.4097, 0.4737], ["O", 0.8804, 0.08, 0.6959], ["Ta", 0.2303, 0.4245, 0.621], ["Ta", 0.8045, 0.9304, 0.6401], ["O", 0.2924, 0.5015, 0.3753], ["O", 0.8988, 0.2772, 0.4319], ["O", 0.9827, 0.7119, 0.5596], ["La", 0.8935, 0.5003, 0.3953], ["O", 0.4041, 0.1911, 0.7681], ["O", 0.7899, 0.2755, 0.6599], ["O", 0.1118, 0.2615, 0.2505], ["O", 0.9051, 0.867, 0.4818], ["O", 0.5377, 0.3008, 0.4981], ["O", 0.7865, 0.794, 0.5857], ["O", 0.9722, 0.7607, 0.7578], ["Ta", 0.5768, 0.732, 0.8218], ["Ta", 0.3588, 0.5217, 0.4514], ["H", 0.0444, 0.2806, 0.2349], ["H", 0.0344, 0.4685, 0.2248], ["H", 0.9614, 0.3783, 0.2722], ["H", 0.0965, 0.9104, 0.2247], ["H", 0.5439, 0.4269, 0.8804], ["H", 0.5817, 0.6389, 0.9133], ["H", 0.5833, 0.2716, 0.8654], ["H", 0.077, 0.5752, 0.8759]]}, "definitions": "The barrier for holes is the channel's valence edge less the insulator's, and that for electrons is the insulator's conduction edge less the channel's. By our own rule, the glass's valence edge passes over one filled level for every 20 anions, which in oxides usually puts it 0.2 to 0.7 eV under the highest, and with nitrogen can put it further. Its conduction edge passes over up to as many empty levels that are spread over fewer than ten atoms.", "run_times": ["r²SCAN and HSE06 on the channel in our DFT code, 2 runs (3 to 12 atoms): 10 to 58 s each on 16 vCPUs (AMD EPYC).", "melt, quench and vibrations of the glass with PET-MAD, 6 runs (96 atoms): 793 to 2,011 s each on 4 vCPUs (AMD EPYC, Intel Xeon).", "r²SCAN relaxation of the glass in our DFT code, 6 runs (96 atoms): 142 to 574 s each on 16 vCPUs (AMD EPYC, Intel Xeon).", "levels of the glass in our DFT code, once with HSE06 and twice with dielectric-dependent PBE0, 6 runs (96 atoms): 222 to 411 s each on 16 vCPUs (AMD EPYC, Intel Xeon).", "melt and quench of the film with PET-MAD, 16 runs (127 atoms): 1,519 to 6,025 s each on 4 vCPUs (AMD EPYC).", "relaxation of the sheet on the film with PET-MAD and D3, 16 runs (163 atoms): 392 to 1,162 s each on 4 vCPUs (AMD EPYC).", "r²SCAN+rVV10 relaxation of the stack in our DFT code, 16 runs (163 atoms): 99 to 319 s each on 16 vCPUs (AMD EPYC, Intel Xeon)."]}